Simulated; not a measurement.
{"subject": "Diffusion of Ru as an interstitial along the (10-11) twin boundary of TaN (WC type)", "series": ["Interstitials diffusing along the (10-11) twin boundary of TaN (WC type), in which the moving element changes", "Diffusion of Ru as an interstitial along grain boundaries of TaN (WC type), in which the boundary changes"], "method": "Plane-wave PAW r²SCAN, at a cutoff of 510 eV, with no spin–orbit coupling, zero-point energy, tunnelling or entropy. The periodic cell has 256 sites and one defect, 9.7 Å from its images. Its size is fixed, as are the atoms at its second boundary, 15.5 Å away. The perfect crystal's cell has 128 sites, and meshes that are about as dense. The perfect crystal's lowest form was also relaxed in r²SCAN in a cell of 432 sites. That changes its lowest energy by -0.20 eV in r²SCAN, and the segregation energies count from there. PBEsol and RPBE take r²SCAN's change. The perfect crystal's barriers are still the smaller cell's. A learned potential proposed the defect's forms and the hops between them, some of several atoms at once, within about 4.5 Å of the boundary. An optimiser of ours then relaxed on r²SCAN's forces the forms that might be lowest, and the forms and saddles of the lowest routes, aiming at 0.03 eV/Å, on 4 k-points and with a Gaussian smearing of 0.25 eV. Those runs had no spin. For some lesser hop it found only a path that stays under the route's top, and no saddle. Hops in which atoms pass from site to site in a ring round the cell were left out. Each relaxed hop was traced from end to end, in steps that move no atom by more than about 1 Å, so a short one may have no points but its ends and its top. No frequencies were calculated. Each energy is a single point on 21 k-points, with a search for lower electronic states, extrapolated from a smearing of 0.15 eV. There the program solves a few k-points and interpolates to the rest, and the search's trials take a coarser mesh. The other methods are such single points on r²SCAN's deciding structures, on 21 k-points, scaled to their own volume of TaN: PBEsol (480 eV, lengths × 0.9954) and RPBE (480 eV, lengths × 1.0098). Lengths, charges and moments are r²SCAN's. A route is a chain of hops that carries Ru on without end, at least partly along the named direction, and its migration barrier is its highest point over that defect's lowest form. Each migration barrier counts from the lowest state in its own cell, so where the boundary binds the mover it can have a higher one than the crystal and still carry more.", "known_errors": "In random cases without a gap, a second search, twice as hard and on another potential, changed the easiest direction's value by 0.03 eV on average (2% of the mean value), and by over 0.1 eV in 4 of 32, and the other direction's by 0.02 eV on average (1% of the mean value), and by over 0.1 eV in 3 of 32. In tests, mostly of metals' grain boundaries, a new search in a cell of about twice the area changed the easiest direction's value by 0.15 eV on average (8% of the mean value), and by over 0.1 eV in 7 of 12, and the other direction's by 0.13 eV on average (6% of the mean value), and by over 0.1 eV in 3 of 11. One ordered boundary or interface at 0 K isn't a real one, which is more disordered and has many routes. ", "lab_check": "Too few measurements could be compared to pass or fail our migration barriers in conducting compounds. The mean error of r²SCAN was 1.56 eV for 3 loosely measured activation energies of guests in films of TiN (205% of their size, with all of ours too high). Such measurements disagree widely, and a film may have open gaps between its grains.", "clean_boundary": {"method": "r²SCAN", "crystal": "WC type", "disorientation_deg": 82.79, "energy_J_m2": 1.628, "excess_volume_A": 0.28, "work_of_separation_J_m2": 4.86, "roomiest_hole_radius_A": 2.07, "roomiest_hole_radius_in_the_bulk_A": 1.84, "repeat_in_coincidence_cells": 1, "found_by": "A search of 859 trials on interatomic potentials, ranked by the learned PET-MAD, varied the grains' slide, the boundary's number of atoms and its repeat, at the crystal's composition. r²SCAN relaxed the lowest candidates, and this is the lowest of those that ended soundly, or the simplest that ties with it."}, "doubts": ["Some of these results are doubtful; see the notes after them."], "in_the_perfect_crystal": [{"defect": "Ru as an interstitial", "searched": {"PET-MAD": {"starts": 31, "forms": 4, "paths": 116}, "r²SCAN": {"forms": 2, "paths": 7, "further_tops_looked_at": 3}}, "forms": [{"form": "A", "Ru": {"neighbours_A": {"N": [1.92, 2.01, 2.12], "Ta": [2.3, 2.3, 2.43, 2.43, 2.51, 2.51]}, "next_atom_beyond_those_A": 3.22, "Voronoi_volume_A3": 9.5, "Bader_charge_e": -0.64}, "over_the_lowest_form_eV": {"r²SCAN": 0.0}}, {"form": "B", "Ru": {"neighbours_A": {"N": [1.95], "Ta": [2.35, 2.39, 2.39, 2.43, 2.43, 2.46]}, "next_atom_beyond_those_A": 2.98, "Voronoi_volume_A3": 11.9, "Bader_charge_e": -0.79, "moment_muB": 0.13}, "antisites": ["Ru on N"], "atoms_between_sites": ["N"], "host_atoms_well_off_their_sites": 1, "over_the_lowest_form_eV": {"r²SCAN": 1.57}}], "main_hops": [{"hop": 1, "between_forms": ["A", "A"], "atoms_that_move_A": [["N", 1.03]], "N_at_the_top": {"neighbours_A": {"Ru": [1.95], "Ta": [1.98, 2.08]}, "next_atom_beyond_those_A": 2.34, "Voronoi_volume_A3": 10.1, "Bader_charge_e": -1.5}, "top_over_its_two_ends_eV": {"r²SCAN": [0.29, 0.29]}, "top_over_the_lowest_form_eV": {"r²SCAN": 0.29}}, {"hop": 2, "between_forms": ["B", "A"], "atoms_that_move_A": [["N", 1.83], ["Ru", 1.73]], "Ru_at_the_top": {"neighbours_A": {"N": [2.04, 2.13, 2.21], "Ta": [2.31, 2.32, 2.36, 2.36]}, "next_atom_beyond_those_A": 2.73, "Voronoi_volume_A3": 10.6, "Bader_charge_e": -0.69}, "top_over_its_two_ends_eV": {"r²SCAN": [0.53, 2.1]}, "top_over_the_lowest_form_eV": {"r²SCAN": 2.1}}], "lowest_route_in_any_direction": {"hops_in_a_repeat": 3, "repeat_A": 2.93, "highest_hop": 2, "migration_barrier_eV": {"r²SCAN": 2.1, "PBEsol": 2.0, "RPBE": 1.95}}}], "at_the_boundary": [{"defect": "Ru as an interstitial", "searched": {"PET-MAD": {"starts": 98, "forms": 24, "paths": 326}, "r²SCAN": {"forms": 9, "paths": 5, "further_tops_looked_at": 7}}, "forms": [{"form": "A", "Ru": {"height_A": 1.1, "neighbours_A": {"N": [2.11, 2.68, 2.75], "Ta": [2.38, 2.4, 2.44, 2.47, 2.55, 2.59]}, "next_atom_beyond_those_A": 3.01, "Voronoi_volume_A3": 12.7, "Bader_charge_e": -0.8}, "antisites": ["Ru on N"], "atoms_between_sites": ["N"], "host_atoms_well_off_their_sites": 1, "over_the_lowest_form_eV": {"r²SCAN": 0.0}}, {"form": "B", "Ru": {"height_A": 0.59, "neighbours_A": {"N": [1.98, 2.18, 2.22], "Ta": [2.33, 2.36, 2.5, 2.51, 2.54, 2.6]}, "next_atom_beyond_those_A": 3.02, "Voronoi_volume_A3": 10.7, "Bader_charge_e": -0.67}, "over_the_lowest_form_eV": {"r²SCAN": 0.0}}, {"form": "C", "Ru": {"height_A": 0.52, "neighbours_A": {"N": [2.08, 2.08, 2.16], "Ta": [2.39, 2.39, 2.39, 2.39, 2.49, 2.65]}, "next_atom_beyond_those_A": 3.04, "Voronoi_volume_A3": 10.4, "Bader_charge_e": -0.65}, "over_the_lowest_form_eV": {"r²SCAN": 0.06}}, {"form": "D", "Ru": {"height_A": 0.7, "neighbours_A": {"N": [2.1, 2.24, 2.59], "Ta": [2.31, 2.36, 2.37, 2.54]}, "next_atom_beyond_those_A": 2.82, "Voronoi_volume_A3": 12.1, "Bader_charge_e": -0.74}, "atoms_between_sites": ["N", "Ru"], "host_atoms_well_off_their_sites": 1, "over_the_lowest_form_eV": {"r²SCAN": 0.09}}, {"form": "E", "Ru": {"height_A": 1.01, "neighbours_A": {"N": [1.92, 2.04, 2.12]}, "next_atom_beyond_those_A": 2.36, "Voronoi_volume_A3": 10.6, "Bader_charge_e": -0.58}, "atoms_between_sites": ["N", "Ru"], "host_atoms_well_off_their_sites": 1, "over_the_lowest_form_eV": {"r²SCAN": 1.16}}, {"form": "F", "Ru": {"height_A": 0.69, "neighbours_A": {"N": [1.9, 2.28], "Ta": [2.28, 2.29]}, "next_atom_beyond_those_A": 2.9, "Voronoi_volume_A3": 14.0, "Bader_charge_e": -0.48}, "atoms_between_sites": ["Ru", "Ta"], "host_atoms_well_off_their_sites": 1, "over_the_lowest_form_eV": {"r²SCAN": 1.35}}, {"form": "G", "Ru": {"height_A": 0.43, "neighbours_A": {"N": [2.1, 2.11], "Ta": [2.32, 2.35, 2.42, 2.44, 2.51]}, "next_atom_beyond_those_A": 2.75, "Voronoi_volume_A3": 11.8, "Bader_charge_e": -0.97}, "atoms_between_sites": ["N", "Ru"], "host_atoms_well_off_their_sites": 1, "over_the_lowest_form_eV": {"r²SCAN": 1.71}}], "main_hops": [{"hop": 1, "between_forms": ["C", "F"], "atoms_that_move_A": [["Ru", 1.63], ["Ta", 1.33]], "Ru_at_the_top": {"height_A": 0.61, "neighbours_A": {"N": [1.9, 2.43], "Ta": [2.27, 2.27]}, "next_atom_beyond_those_A": 2.66, "Voronoi_volume_A3": 12.7, "Bader_charge_e": -0.52}, "top_over_its_two_ends_eV": {"r²SCAN": [1.41, 0.12]}, "top_over_the_lowest_form_eV": {"r²SCAN": 1.47}}, {"hop": 2, "between_forms": ["E", "B"], "atoms_that_move_A": [["Ru", 2.14]], "Ru_at_the_top": {"height_A": 0.32, "neighbours_A": {"N": [2.01, 2.02]}, "next_atom_beyond_those_A": 2.33, "Voronoi_volume_A3": 10.8, "Bader_charge_e": -0.43}, "top_over_its_two_ends_eV": {"r²SCAN": [1.0, 2.15]}, "top_over_the_lowest_form_eV": {"r²SCAN": 2.16}}, {"hop": 3, "between_forms": ["G", "B"], "atoms_that_move_A": [["N", 2.02]], "N_at_the_top": {"height_A": 0.45, "neighbours_A": {"Ta": [2.01, 2.03]}, "next_atom_beyond_those_A": 2.32, "Voronoi_volume_A3": 11.9, "Bader_charge_e": -1.57}, "top_over_its_two_ends_eV": {"r²SCAN": [0.56, 2.27]}, "top_over_the_lowest_form_eV": {"r²SCAN": 2.27}}, {"hop": 4, "between_forms": ["D", "G"], "atoms_that_move_A": [["Ru", 2.47]], "Ru_at_the_top": {"height_A": 0.16, "neighbours_A": {"N": [2.1, 2.3], "Ta": [2.2, 2.34, 2.38]}, "next_atom_beyond_those_A": 2.63, "Voronoi_volume_A3": 12.9, "Bader_charge_e": -0.72}, "top_over_its_two_ends_eV": {"r²SCAN": [2.44, 0.82]}, "top_over_the_lowest_form_eV": {"r²SCAN": 2.53}}], "lowest_route_along_[1-210]": {"hops_in_a_repeat": 2, "repeat_A": {"[1-210]": 2.94, "[10-1-2]": 0.0}, "highest_hop": 1, "migration_barrier_eV": {"r²SCAN": 1.47, "PBEsol": 1.32, "RPBE": 1.18}}, "lowest_route_along_[10-1-2]": {"hops_in_a_repeat": 4, "repeat_A": {"[1-210]": 1.47, "[10-1-2]": 3.85}, "highest_hop": 4, "migration_barrier_eV": {"r²SCAN": 2.53, "PBEsol": 2.78, "RPBE": 2.4}}}], "result": {"in the perfect crystal": {"migration_barrier_eV": {"r²SCAN": 2.1, "PBEsol": 2.0, "RPBE": 1.95}}, "along [1-210]": {"migration_barrier_eV": {"r²SCAN": 1.47, "PBEsol": 1.32, "RPBE": 1.18}}, "along [10-1-2]": {"migration_barrier_eV": {"r²SCAN": 2.53, "PBEsol": 2.78, "RPBE": 2.4}}, "segregation_energy_eV_negative_if_bound": {"r²SCAN": -4.7, "PBEsol": -4.65, "RPBE": -4.36}, "easiest_top_over_the_lowest_state_in_the_perfect_crystal_eV": {"r²SCAN": -3.23, "PBEsol": -3.33, "RPBE": -3.18}, "easiest_direction_less_the_perfect_crystal_eV": {"r²SCAN": -0.63, "PBEsol": -0.69, "RPBE": -0.77}, "agreement": "The methods agree on the sign. In r²SCAN, PBEsol and RPBE the migration barrier is lower along the boundary. They span 0.14 eV, or 18% of the largest.", "with_the_segregation_energy_counted": {"about": "That difference plus the segregation energy is the change in the activation energy of the flux that this defect carries, while it's dilute and in equilibrium with the perfect crystal. A strongly bound one soon fills its sites, and then gains less. Another defect may carry more.", "easiest_direction_less_the_perfect_crystal_eV": {"r²SCAN": -5.33, "PBEsol": -5.34, "RPBE": -5.13}, "agreement": "The methods agree on the sign. In r²SCAN, PBEsol and RPBE that flux has a lower activation energy along the boundary. They span 0.21 eV, or 4% of the largest."}, "log10_rates": {"about": "The common logarithm of (kT/h) exp(−E/kT), per second, with that migration barrier as E. The prefactor is assumed, and entropies and correlation are left out, so it may be off by a few powers of ten. It's for a defect that is already there.", "at_100_C": {"easiest direction": {"r²SCAN": -7.0, "PBEsol": -4.9, "RPBE": -3.0, "spread": 4.0}, "perfect crystal": {"r²SCAN": -15.5, "PBEsol": -14.1, "RPBE": -13.4, "spread": 2.1}}, "at_400_C": {"easiest direction": {"r²SCAN": 2.1, "PBEsol": 3.3, "RPBE": 4.3, "spread": 2.2}, "perfect crystal": {"r²SCAN": -2.6, "PBEsol": -1.8, "RPBE": -1.5, "spread": 1.1}}}}, "structures": {"of": "Ru as an interstitial, at the boundary, relaxed in r²SCAN", "cell_A": [[5.873, 7.6913, 0.0], [-5.873, 7.6913, 0.0], [0.0, 0.0, 31.0727]], "boundary_at_z_A": 15.54, "symbols": "Ta N Ta N Ta N Ta N Ta N Ta N Ta N Ta N Ta N Ta N Ta N Ta N Ta N Ta N Ta N Ta N Ta N Ta N Ta N Ta N Ta N Ta N Ta N Ta N Ta N Ta N Ta N Ta N Ta N Ta N Ta N Ta N Ta N Ta N Ta N Ta N Ta N Ta N Ta N Ta N Ta N Ta N Ta N Ta N Ta N Ta N Ta N Ta N Ta N Ta N Ta N Ta N Ta N Ta N Ta N Ta N Ta N Ta N Ta N Ta N Ta N Ta N Ta N Ta N Ta N Ta N Ta N Ta N Ta N Ta N Ta N Ta N Ta N Ta N Ta N Ta N Ta N Ta N Ta N Ta N Ta N Ta N Ta N Ta N Ta N Ta N Ta N Ta N Ta N Ta N Ta N Ta N Ta N Ta N Ta N Ta N Ta N Ta N Ta N Ta N Ta N Ta N Ta N Ta N Ta N Ta N Ta N Ta N Ta N Ta N Ta N Ta N Ta N Ta N Ta N Ta N Ta N Ta N Ta N Ta N Ta N Ta N Ta N Ta N Ta N Ta N Ta N Ta N Ru", "lowest_form_A": [[2.2, 0.92, 1.12], [-0.73, 3.06, 1.44], [-0.73, 2.7, 30.06], [2.2, 0.39, 30.19], [0.73, 4.76, 1.12], [-2.2, 6.9, 1.44], [-2.2, 6.55, 30.06], [0.73, 4.24, 30.19], [-0.73, 8.61, 1.12], [-3.67, 10.75, 1.44], [-3.67, 10.39, 30.06], [-0.73, 8.08, 30.19], [3.67, 4.76, 1.12], [0.73, 6.9, 1.44], [0.73, 6.55, 30.06], [3.67, 4.24, 30.19], [2.2, 8.61, 1.12], [-0.73, 10.75, 1.44], [-0.73, 10.39, 30.06], [2.2, 8.08, 30.19], [0.73, 12.45, 1.12], [-2.2, 14.59, 1.44], [-2.2, 14.24, 30.06], [0.73, 11.93, 30.19], [5.14, 8.61, 1.12], [2.2, 10.75, 1.44], [2.2, 10.39, 30.06], [5.14, 8.08, 30.19], [3.67, 12.45, 1.12], [0.73, 14.59, 1.44], [0.73, 14.24, 30.06], [3.67, 11.93, 30.19], [0.74, 2.59, 3.01], [2.2, 0.95, 3.36], [0.74, 0.43, 4.93], [0.74, 2.64, 5.24], [-0.73, 2.12, 6.82], [0.74, 0.48, 7.14], [0.74, 3.8, 8.73], [-0.73, 2.16, 9.04], [0.74, 1.64, 10.62], [2.21, -0.0, 10.95], [-0.73, 3.37, 12.52], [0.77, 1.7, 12.84], [2.21, 1.12, 14.5], [-0.65, 3.55, 14.61], [-0.77, 3.09, 16.66], [2.27, 0.78, 17.02], [0.77, 1.26, 18.6], [-0.74, 2.92, 18.95], [0.73, 3.4, 20.52], [0.73, 1.2, 20.84], [2.2, 1.72, 22.41], [0.73, 3.36, 22.74], [0.73, 0.04, 24.31], [2.2, 1.68, 24.64], [0.73, 2.2, 26.22], [-0.74, 3.84, 26.54], [2.2, 0.51, 28.12], [0.73, 2.16, 28.46], [-0.73, 6.44, 3.01], [0.74, 4.8, 3.36], [-0.73, 4.28, 4.93], [-0.73, 6.48, 5.24], [-2.2, 5.96, 6.82], [-0.73, 4.32, 7.14], [-0.73, 7.65, 8.73], [-2.2, 6.01, 9.05], [-0.73, 5.49, 10.63], [0.74, 3.85, 10.95], [-2.19, 7.18, 12.55], [-0.72, 5.55, 12.87], [0.77, 5.03, 14.48], [-2.18, 7.3, 14.65], [-2.14, 6.76, 16.68], [0.72, 4.66, 17.04], [-0.74, 5.1, 18.63], [-2.2, 6.74, 18.95], [-0.74, 7.25, 20.52], [-0.74, 5.04, 20.85], [0.73, 5.57, 22.42], [-0.74, 7.21, 22.74], [-0.74, 3.88, 24.32], [0.73, 5.52, 24.64], [-0.74, 6.05, 26.22], [-2.2, 7.69, 26.54], [0.73, 4.36, 28.12], [-0.74, 6.0, 28.46], [-2.2, 10.28, 3.01], [-0.73, 8.64, 3.36], [-2.2, 8.12, 4.93], [-2.2, 10.33, 5.24], [-3.67, 9.81, 6.83], [-2.2, 8.17, 7.14], [-2.2, 11.49, 8.73], [-3.67, 9.85, 9.05], [-2.2, 9.33, 10.64], [-0.73, 7.69, 10.95], [-3.66, 11.02, 12.54], [-2.2, 9.37, 12.89], [-0.72, 8.83, 14.5], [-3.68, 11.12, 14.64], [-3.65, 10.62, 16.67], [-0.75, 8.49, 17.01], [-2.2, 8.95, 18.59], [-3.66, 10.59, 18.93], [-2.2, 11.1, 20.5], [-2.21, 8.9, 20.83], [-0.74, 9.42, 22.42], [-2.2, 11.06, 22.73], [-2.21, 7.73, 24.32], [-0.74, 9.37, 24.64], [-2.2, 9.89, 26.22], [-3.67, 11.53, 26.54], [-0.74, 8.2, 28.12], [-2.2, 9.85, 28.46], [2.2, 6.44, 3.01], [3.67, 4.8, 3.36], [2.2, 4.28, 4.93], [2.2, 6.48, 5.24], [0.74, 5.96, 6.82], [2.2, 4.32, 7.14], [2.2, 7.65, 8.73], [0.74, 6.01, 9.04], [2.21, 5.48, 10.63], [3.68, 3.84, 10.95], [0.74, 7.18, 12.54], [2.21, 5.52, 12.86], [3.68, 4.95, 14.46], [0.74, 7.31, 14.65], [0.66, 6.77, 16.68], [3.65, 4.61, 17.0], [2.18, 5.08, 18.61], [0.7, 6.73, 18.96], [2.19, 7.24, 20.52], [2.2, 5.04, 20.84], [3.67, 5.57, 22.41], [2.2, 7.21, 22.74], [2.2, 3.88, 24.32], [3.67, 5.53, 24.63], [2.2, 6.05, 26.22], [0.73, 7.69, 26.54], [3.67, 4.36, 28.12], [2.2, 6.0, 28.46], [0.74, 10.28, 3.01], [2.2, 8.64, 3.36], [0.74, 8.12, 4.93], [0.74, 10.33, 5.24], [-0.73, 9.81, 6.83], [0.74, 8.17, 7.14], [0.74, 11.49, 8.73], [-0.73, 9.85, 9.05], [0.74, 9.33, 10.63], [2.2, 7.69, 10.94], [-0.73, 11.01, 12.54], [0.74, 9.37, 12.88], [2.22, 8.82, 14.47], [-0.72, 11.12, 14.64], [-0.74, 10.62, 16.66], [2.08, 8.4, 17.14], [0.7, 8.94, 18.61], [-0.74, 10.61, 18.93], [0.72, 11.1, 20.51], [0.72, 8.9, 20.84], [2.2, 9.41, 22.42], [0.73, 11.06, 22.73], [0.73, 7.73, 24.32], [2.2, 9.37, 24.64], [0.73, 9.89, 26.22], [-0.74, 11.53, 26.54], [2.2, 8.2, 28.12], [0.73, 9.85, 28.46], [-0.73, 14.13, 3.01], [0.74, 12.49, 3.36], [-0.73, 11.97, 4.93], [-0.73, 14.18, 5.24], [-2.2, 13.65, 6.83], [-0.73, 12.01, 7.15], [-0.73, 15.34, 8.73], [-2.2, 13.69, 9.04], [-0.73, 13.17, 10.63], [0.74, 11.53, 10.95], [-2.21, 14.84, 12.51], [-0.73, 13.2, 12.85], [0.72, 12.67, 14.46], [-2.21, 14.9, 14.61], [-2.47, 14.39, 16.62], [0.75, 12.28, 17.0], [-0.74, 12.81, 18.56], [-2.25, 14.41, 18.93], [-0.73, 14.94, 20.49], [-0.74, 12.74, 20.81], [0.73, 13.26, 22.41], [-0.74, 14.9, 22.73], [-0.74, 11.58, 24.31], [0.73, 13.22, 24.63], [-0.74, 13.74, 26.22], [-2.2, 15.38, 26.54], [0.73, 12.05, 28.12], [-0.74, 13.7, 28.46], [3.67, 10.28, 3.01], [5.14, 8.64, 3.36], [3.67, 8.12, 4.93], [3.67, 10.33, 5.24], [2.2, 9.81, 6.83], [3.67, 8.17, 7.14], [3.67, 11.5, 8.73], [2.2, 9.85, 9.04], [3.67, 9.33, 10.62], [5.14, 7.69, 10.93], [2.21, 11.03, 12.54], [3.64, 9.4, 12.79], [5.13, 8.88, 14.26], [2.18, 11.18, 14.64], [2.19, 10.56, 16.68], [3.76, 9.56, 15.65], [3.63, 8.93, 18.63], [2.19, 10.57, 18.94], [3.67, 11.09, 20.52], [3.67, 8.89, 20.84], [5.14, 9.41, 22.41], [3.67, 11.05, 22.74], [3.67, 7.73, 24.32], [5.14, 9.37, 24.63], [3.67, 9.89, 26.22], [2.2, 11.53, 26.54], [5.14, 8.2, 28.12], [3.67, 9.85, 28.46], [2.2, 14.13, 3.01], [3.67, 12.49, 3.36], [2.2, 11.97, 4.93], [2.2, 14.18, 5.24], [0.74, 13.66, 6.83], [2.2, 12.01, 7.14], [2.21, 15.34, 8.73], [0.74, 13.7, 9.04], [2.21, 13.18, 10.63], [3.67, 11.55, 10.94], [0.75, 14.85, 12.52], [2.21, 13.22, 12.88], [3.68, 12.69, 14.49], [0.74, 14.98, 14.63], [1.0, 14.37, 16.64], [3.66, 12.33, 17.04], [2.22, 12.76, 18.61], [0.78, 14.41, 18.93], [2.21, 14.94, 20.51], [2.2, 12.73, 20.83], [3.67, 13.26, 22.42], [2.2, 14.9, 22.74], [2.2, 11.58, 24.32], [3.67, 13.22, 24.64], [2.2, 13.74, 26.22], [0.73, 15.38, 26.54], [3.67, 12.05, 28.12], [2.2, 13.7, 28.46], [-0.72, 0.63, 16.63]], "top_of_the_easiest_route_A": [[2.2, 0.92, 1.12], [-0.73, 3.06, 1.44], [-0.73, 2.7, 30.06], [2.2, 0.39, 30.19], [0.73, 4.76, 1.12], [-2.2, 6.9, 1.44], [-2.2, 6.55, 30.06], [0.73, 4.24, 30.19], [-0.73, 8.61, 1.12], [-3.67, 10.75, 1.44], [-3.67, 10.39, 30.06], [-0.73, 8.08, 30.19], [3.67, 4.76, 1.12], [0.73, 6.9, 1.44], [0.73, 6.55, 30.06], [3.67, 4.24, 30.19], [2.2, 8.61, 1.12], [-0.73, 10.75, 1.44], [-0.73, 10.39, 30.06], [2.2, 8.08, 30.19], [0.73, 12.45, 1.12], [-2.2, 14.59, 1.44], [-2.2, 14.24, 30.06], [0.73, 11.93, 30.19], [5.14, 8.61, 1.12], [2.2, 10.75, 1.44], [2.2, 10.39, 30.06], [5.14, 8.08, 30.19], [3.67, 12.45, 1.12], [0.73, 14.59, 1.44], [0.73, 14.24, 30.06], [3.67, 11.93, 30.19], [0.74, 2.58, 3.0], [2.2, 0.94, 3.35], [0.74, 0.42, 4.91], [0.74, 2.62, 5.23], [-0.73, 2.1, 6.81], [0.74, 0.46, 7.13], [0.74, 3.77, 8.71], [-0.73, 2.13, 9.03], [0.74, 1.61, 10.61], [2.2, -0.04, 10.92], [-0.73, 3.29, 12.54], [0.75, 1.65, 12.88], [2.23, 1.09, 14.48], [-0.74, 3.42, 14.64], [-0.76, 2.94, 16.66], [2.13, 0.72, 17.04], [0.71, 1.26, 18.59], [-0.74, 2.9, 18.94], [0.73, 3.42, 20.52], [0.72, 1.23, 20.84], [2.19, 1.75, 22.44], [0.73, 3.38, 22.74], [0.73, 0.06, 24.33], [2.2, 1.7, 24.65], [0.73, 2.22, 26.23], [-0.74, 3.85, 26.54], [2.2, 0.52, 28.13], [0.73, 2.16, 28.46], [-0.73, 6.43, 3.0], [0.74, 4.79, 3.35], [-0.73, 4.27, 4.92], [-0.73, 6.47, 5.23], [-2.2, 5.94, 6.81], [-0.73, 4.3, 7.13], [-0.73, 7.62, 8.7], [-2.2, 5.97, 9.02], [-0.72, 5.44, 10.6], [0.74, 3.8, 10.94], [-2.21, 7.1, 12.48], [-0.73, 5.46, 12.85], [0.73, 4.96, 14.48], [-2.2, 7.19, 14.59], [-2.21, 6.74, 16.67], [0.72, 4.66, 16.99], [-0.73, 5.1, 18.61], [-2.21, 6.75, 19.01], [-0.74, 7.27, 20.54], [-0.73, 5.06, 20.85], [0.73, 5.58, 22.43], [-0.74, 7.23, 22.75], [-0.74, 3.9, 24.33], [0.73, 5.54, 24.65], [-0.74, 6.06, 26.23], [-2.2, 7.7, 26.54], [0.73, 4.36, 28.13], [-0.74, 6.01, 28.46], [-2.2, 10.28, 3.0], [-0.73, 8.63, 3.35], [-2.2, 8.11, 4.92], [-2.2, 10.32, 5.23], [-3.67, 9.79, 6.81], [-2.2, 8.14, 7.13], [-2.2, 11.47, 8.7], [-3.67, 9.82, 9.02], [-2.2, 9.29, 10.59], [-0.73, 7.64, 10.9], [-3.67, 10.98, 12.52], [-2.21, 9.32, 12.78], [-0.67, 8.68, 14.16], [-3.67, 11.12, 14.63], [-3.75, 10.61, 16.66], [-0.77, 8.14, 17.35], [-2.23, 8.92, 18.66], [-3.69, 10.6, 18.92], [-2.21, 11.12, 20.53], [-2.21, 8.92, 20.87], [-0.74, 9.43, 22.44], [-2.21, 11.08, 22.75], [-2.21, 7.75, 24.33], [-0.74, 9.39, 24.65], [-2.21, 9.91, 26.23], [-3.67, 11.54, 26.54], [-0.74, 8.21, 28.13], [-2.2, 9.86, 28.46], [2.2, 6.43, 3.0], [3.67, 4.79, 3.35], [2.2, 4.27, 4.92], [2.21, 6.47, 5.23], [0.74, 5.94, 6.81], [2.21, 4.3, 7.13], [2.21, 7.62, 8.7], [0.74, 5.97, 9.02], [2.21, 5.44, 10.6], [3.67, 3.81, 10.91], [0.77, 7.1, 12.47], [2.2, 5.48, 12.83], [3.63, 4.99, 14.39], [0.77, 7.21, 14.59], [0.69, 6.79, 16.66], [3.6, 4.75, 17.1], [2.17, 5.13, 18.6], [0.74, 6.76, 18.96], [2.19, 7.28, 20.52], [2.19, 5.07, 20.84], [3.66, 5.59, 22.44], [2.19, 7.23, 22.74], [2.2, 3.9, 24.33], [3.66, 5.54, 24.65], [2.2, 6.06, 26.23], [0.73, 7.7, 26.54], [3.67, 4.36, 28.13], [2.2, 6.01, 28.46], [0.74, 10.28, 3.0], [2.2, 8.63, 3.35], [0.74, 8.11, 4.92], [0.74, 10.32, 5.23], [-0.73, 9.79, 6.81], [0.74, 8.14, 7.13], [0.74, 11.47, 8.7], [-0.73, 9.82, 9.02], [0.75, 9.29, 10.59], [2.22, 7.66, 10.91], [-0.74, 10.99, 12.46], [0.8, 9.34, 12.78], [2.22, 8.8, 14.47], [-0.79, 11.14, 14.5], [-0.57, 11.55, 16.48], [2.16, 8.54, 16.97], [0.69, 9.0, 18.59], [-0.74, 10.66, 19.03], [0.72, 11.12, 20.55], [0.72, 8.92, 20.83], [2.19, 9.43, 22.43], [0.73, 11.07, 22.76], [0.73, 7.74, 24.33], [2.2, 9.39, 24.65], [0.73, 9.9, 26.23], [-0.74, 11.54, 26.54], [2.2, 8.21, 28.13], [0.73, 9.86, 28.46], [-0.73, 14.12, 3.0], [0.74, 12.48, 3.35], [-0.73, 11.96, 4.91], [-0.73, 14.16, 5.23], [-2.2, 13.64, 6.81], [-0.73, 11.99, 7.13], [-0.73, 15.32, 8.71], [-2.19, 13.67, 9.02], [-0.73, 13.15, 10.6], [0.75, 11.5, 10.91], [-2.19, 14.85, 12.52], [-0.75, 13.21, 12.8], [0.74, 12.68, 14.33], [-2.19, 14.95, 14.63], [-2.21, 14.5, 16.65], [0.89, 12.44, 17.38], [-0.75, 12.88, 18.74], [-2.24, 14.49, 18.95], [-0.75, 15.0, 20.55], [-0.74, 12.76, 20.89], [0.73, 13.28, 22.45], [-0.74, 14.93, 22.76], [-0.74, 11.59, 24.33], [0.73, 13.23, 24.65], [-0.74, 13.75, 26.23], [-2.21, 15.39, 26.54], [0.73, 12.05, 28.13], [-0.74, 13.7, 28.46], [3.67, 10.28, 3.0], [5.14, 8.63, 3.35], [3.67, 8.11, 4.91], [3.67, 10.32, 5.23], [2.21, 9.79, 6.81], [3.68, 8.15, 7.13], [3.68, 11.46, 8.71], [2.21, 9.82, 9.02], [3.68, 9.3, 10.61], [5.14, 7.67, 10.93], [2.22, 10.97, 12.51], [3.69, 9.34, 12.87], [5.15, 8.8, 14.49], [2.17, 11.09, 14.61], [2.23, 10.68, 16.67], [5.12, 8.49, 17.0], [3.64, 8.97, 18.58], [2.2, 10.61, 18.95], [3.68, 11.11, 20.54], [3.66, 8.92, 20.84], [5.13, 9.44, 22.43], [3.67, 11.07, 22.75], [3.66, 7.75, 24.33], [5.13, 9.39, 24.65], [3.67, 9.9, 26.23], [2.2, 11.54, 26.54], [5.14, 8.21, 28.13], [3.67, 9.86, 28.46], [2.2, 14.12, 3.0], [3.67, 12.48, 3.35], [2.2, 11.96, 4.92], [2.2, 14.16, 5.23], [0.74, 13.64, 6.81], [2.21, 11.99, 7.13], [2.2, 15.31, 8.7], [0.74, 13.67, 9.02], [2.21, 13.14, 10.6], [3.68, 11.5, 10.93], [0.74, 14.85, 12.51], [2.23, 13.18, 12.81], [3.65, 12.65, 14.46], [0.74, 14.95, 14.63], [0.75, 14.43, 16.67], [3.68, 12.31, 17.05], [2.26, 12.83, 18.7], [0.73, 14.48, 19.0], [2.19, 14.98, 20.56], [2.2, 12.76, 20.88], [3.67, 13.28, 22.44], [2.2, 14.92, 22.76], [2.2, 11.59, 24.33], [3.67, 13.23, 24.65], [2.2, 13.75, 26.23], [0.73, 15.39, 26.55], [3.67, 12.05, 28.13], [2.2, 13.7, 28.46], [4.46, 1.78, 16.15]]}, "notes_on_the_results": {"doubts": ["For Ru as an interstitial, at the boundary: its lowest form has an atom on another element's site, and might come apart. Such forms weren't sought systematically, so other cells may have one that was missed. The relaxed hops of its routes don't pass that form, so its barriers assume equilibrium between the forms, and leaving it may take more.", "For Ru as an interstitial, at the boundary: its lowest form also has N of the clean cell over 0.7 Å from any site, as when the guest pushes an atom aside or takes its place.", "For Ru as an interstitial, in the perfect crystal: its route in any direction passes a form with an atom on another element's site, and such routes weren't sought systematically."]}, "run_times": ["search for forms and paths on the learned potential PET-MAD (257 atoms): 6,406 s on 16 vCPUs (AMD EPYC).", "r²SCAN relaxations of forms, paths and saddles in the DFT code, 9 runs (257 atoms): 32 to 403 s each on one H100.", "force constants on the learned potential PET-MAD, from which DFT's optimiser starts, 7 runs (257 atoms): 72 to 395 s each on 8 vCPUs (AMD EPYC, Intel Xeon).", "search for forms and paths on the learned potential PET-MAD, 18 runs (129 to 257 atoms): 2 to 3,921 s each on 8 vCPUs (AMD EPYC, Intel Xeon).", "r²SCAN single point, with a search for lower electronic states, in the DFT code, 18 runs (129 to 433 atoms): 38 to 121 s each on one H100.", "PBEsol stresses of the perfect crystal, for its lattice, in the DFT code (2 atoms): 7 s on 16 vCPUs (AMD EPYC).", "PBEsol single point, with a search for lower electronic states, in the DFT code, 6 runs (129 to 257 atoms): 30 to 58 s each on one H100.", "RPBE stresses of the perfect crystal, for its lattice, in the DFT code (2 atoms): 10 s on 16 vCPUs (AMD EPYC).", "RPBE single point, with a search for lower electronic states, in the DFT code, 6 runs (129 to 257 atoms): 30 to 61 s each on one H100.", "r²SCAN single point, with a search for lower electronic states, in the DFT code (256 atoms): 68 s on one H200.", "PBEsol single point, with a search for lower electronic states, in the DFT code (256 atoms): 47 s on one H200.", "RPBE single point, with a search for lower electronic states, in the DFT code (256 atoms): 43 s on one H200.", "r²SCAN relaxations of forms, paths and saddles in the DFT code, 18 runs (129 atoms): 277 to 9,023 s each on 8 vCPUs (AMD EPYC 9755).", "r²SCAN single point, with a search for lower electronic states, in the DFT code (128 atoms): 491 s on 16 vCPUs (AMD EPYC).", "PBEsol single point, with a search for lower electronic states, in the DFT code (128 atoms): 308 s on 16 vCPUs (AMD EPYC).", "RPBE single point, with a search for lower electronic states, in the DFT code (128 atoms): 261 s on 16 vCPUs (AMD EPYC).", "r²SCAN relaxation (129 atoms): 410 s on 8 vCPUs (AMD EPYC 9755).", "r²SCAN relaxation (433 atoms): 55 s on one H100."]}